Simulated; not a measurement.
{"fragment": "NO", "formula": "NO", "covered_by": "chd*, 3 in the cell, or 1.9 a nm²", "abbreviations": {"chd": "1,3-cyclohexadiene, C6H8"}, "face": "Ru(0001)", "about": "Part of a network of reactions for the thermal atomic layer deposition of Ru on itself. The slab was cut from the crystal at rev-vdW-DF2's lattice (a = 2.711, c = 4.276 Å), and is 6.4 Å thick, with its lowest 50% of atoms held. In rev-vdW-DF2's tests of this slab with Cl, CO and an adatom, a finer k-mesh than the energies' moved an energy of adsorption by up to 0.01 eV (0.5%), a wider cell (where the site was the same) by 0.01 eV (0.6%), and more held layers by 0.07 eV (3.3%), where the percentages are of those energies' mean size.", "method": "Plane-wave PAW DFT in our DFT code. rev-vdW-DF2 made the structures and vibrations, from starts that learned potentials proposed, and r²SCAN+rVV10, optB88-vdW and RPBE are single points on those structures. optB88-vdW is close kin to rev-vdW-DF2, so their agreement shows little. RPBE has no dispersion, so it binds large fragments too weakly, to the slab and to each other. A star marks what is adsorbed. Energies are electronic, with no zero-point energy unless they say so. PET-MAD ran with D3 dispersion. The slab is Ru100, with its lowest 50 atoms held, in a cell of 1.59 nm² by 25 Å, with a dipole correction. Its k-mesh is 2×2 shifted for structures and 3×3 shifted for energies, which are extrapolated from a Gaussian smearing of 0.2 eV. Each energy had a search for lower electronic states. rev-vdW-DF2's also tested for a magnet, and the other methods have spin only where it found one. In a bond or a structure the slab's atoms are marked (s) and the layer's (l), and z is from the slab's highest atom under the layer alone. Atoms count as bonded within 1.22 times the sum of their covalent radii plus 0.1 Å, and hollows of different stacking aren't told apart. Wavenumbers are with the slab held still, so by the reduced mass the stretch of a bond to one of its atoms is too low, by up to about half where that atom is much the lighter. The layer is held still too, so the stretch of a heavy atom's bond to one of its light atoms can be several times too low. The layer's copies are spectators, and whatever the equation names is added to them. Every structure has that same count, which stay whole on the slab but are arranged anew, and its energy is taken against the layer alone, as its own search arranged it, which needn't be the lowest way. What is added can squeeze the spectators into the rest of a small cell, which can cost more than on a wide face at this coverage. Only a metal atom that is added, bare or in a complex, may bond to spectators, and not if one of its ligands is their like. Any other bond to one counts as another species, and so as another step. Whether such a layer would form, or last at a process's temperature, isn't tested here.", "the_layer_alone_in_rev-vdW-DF2": {"copies_by_their_bonds": {"C to 1 Ru (×3); C to 2 Ru; H to 1 Ru": 3}}, "known_errors": ["Against 9 binding energies of H, O and small molecules on Ru, Rh and Ir, derived from measurements, the mean absolute error was 0.33 eV (29% of the mean size) in rev-vdW-DF2, 0.49 (43%) in r²SCAN+rVV10, 0.33 (29%) in optB88-vdW and 0.29 (25%) in RPBE. In rev-vdW-DF2, all of them were too strong. RPBE's error is mostly that of NH₃ and two alkanes, which it binds too weakly or not at all. In rev-vdW-DF2, 7 differences between them of over 0.2 eV (0.61 on average) were 25% off, and 100% had the right sign. So rev-vdW-DF2 missed our pass mark (0.2 eV and 25%, with differences under 50% off and 85% right in sign). Trends between faces are barely tested. No measured case had a halogen, a precursor or a large ligand, or was on Mo or a compound.", "That check is of clean faces. Among spectators only two values were checked, water's binding among O on Ru and CO's barrier to burning among O on Rh (with 0.44 of a layer, against the measured 0.5), and the mean absolute error was 0.18 eV (20% of the mean size) in rev-vdW-DF2, 0.33 (37%) in r²SCAN+rVV10, 0.18 (21%) in optB88-vdW and 0.27 (30%) in RPBE. These are too few for a pass.", "A lower arrangement may exist. A fragment that is no step's reactant has seldom had such a start.", "Of 161 random states and tops on covered faces, a search twice as long from another seed found one lower by over 0.1 eV for 29 (18%), by 1.12 eV at most, and only a higher one for 25. It found one for 1 of the 2 that had none.", "In 14 random cases with no spin in the narrower cells, VASP's r²SCAN+rVV10 gave the saddles' heights over their two ends within 0.008 eV of this program's on average (1.0% of their mean size), and 0.04 eV at worst."], "search": "The learned potential PET-MAD relaxed 73 starts, and then 32 changes to the lowest. Some were set aside, as it bonded to a spectator (3 starts). Another learned potential relaxed the lowest again. DFT relaxed 4 of the proposed structures.", "reaction": "NO(g) → NO*", "its_energy_eV": {"covered": {"rev-vdW-DF2": -3.05, "r²SCAN+rVV10": -3.1, "optB88-vdW": -2.99, "RPBE": -2.17, "range": "0.93 eV, 33% of their mean size (0.11 eV without RPBE)", "signs": "agree"}, "clean": {"rev-vdW-DF2": -2.86, "r²SCAN+rVV10": -2.9, "optB88-vdW": -2.79, "RPBE": -2.18}}, "rise_from_the_clean_face_eV": {"rev-vdW-DF2": -0.19, "r²SCAN+rVV10": -0.2, "optB88-vdW": -0.19, "RPBE": 0.01, "range": "0.21 eV, 142% of their mean size (0.01 eV without RPBE)", "signs": "too near zero to tell"}, "in_rev-vdW-DF2": {"bonded": "N to 3 Ru", "bonded_on_the_clean_face": "N to 3 Ru", "bonds_to_the_slab_Å": {"N1–Ru(s)": [2.02, 2.03, 2.04]}, "own_bonds_Å": {"N1–O2": 1.25}, "bader_charge_e": -0.79, "bader_charges_e": {"N1": -0.29, "O2": -0.5}, "work_function_eV": {"the_layer_alone": 3.68, "with_it": 3.86}, "wavenumbers_cm-1": "170 186 342 413 443 1308", "to_the_nearest_spectators_Å": ["O2–H(l) 2.16", "O2–H(l) 2.39", "O2–H(l) 5.05"], "structure_Å": "N1 0.00 0.00 1.15; O2 0.01 0.01 2.40; Ru(s) -1.39 -0.82 -0.09; Ru(s) 1.39 -0.81 -0.07; Ru(s) -0.02 1.61 -0.07; H(l) -1.86 1.08 2.43; H(l) -1.35 -1.85 3.01; H(l) 0.01 5.06 2.42"}, "notes": ["Some of the clean face's values are from a cell of another width."], "run_times": ["a search for a fragment's layers with the learned potential PET-MAD (226 atoms): 4,389 s on 16 vCPUs (AMD EPYC).", "anneals by molecular dynamics, and relaxations with a learned potential, and not DFT (142 atoms): 111 s on one shared H100.", "relaxations with a learned potential, and not DFT, 2 runs (142 to 144 atoms): 1 s each on one shared H100.", "rev-vdW-DF2 relaxation of a slab in our DFT code, 8 runs (142 to 144 atoms): 220 to 1,485 s each on 16 vCPUs (AMD EPYC, Intel Xeon).", "rev-vdW-DF2 single point on a slab in our DFT code, with a search for lower electronic states, 3 runs (142 to 144 atoms): 130 to 1,230 s each on 16 vCPUs (AMD EPYC, Intel Xeon).", "a search for a fragment's poses with the learned potential PET-MAD (102 atoms): 141 s on 16 vCPUs (Intel Xeon).", "a search for a fragment's poses among spectators with the learned potential PET-MAD (144 atoms): 674 s on 16 vCPUs (Intel Xeon).", "r²SCAN+rVV10 single point on a slab in our DFT code, with a search for lower electronic states, 2 runs (142 to 144 atoms): 298 to 1,685 s each on 16 vCPUs (AMD EPYC, Intel Xeon).", "optB88-vdW single point on a slab in our DFT code, with a search for lower electronic states, 2 runs (142 to 144 atoms): 106 to 340 s each on 16 vCPUs (AMD EPYC, Intel Xeon).", "RPBE single point on a slab in our DFT code, with a search for lower electronic states, 2 runs (142 to 144 atoms): 69 to 96 s each on 16 vCPUs (AMD EPYC, Intel Xeon).", "rev-vdW-DF2 force constants of an adsorbate by finite differences in our DFT code (144 atoms): 625 s on 16 vCPUs (Intel Xeon)."]}